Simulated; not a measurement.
{"formula": "Ra2LuIrO6", "space_group": "Fm-3m", "property": "magnetocrystalline anisotropy and orbital moments", "method": {"name": "r²SCAN with spin–orbit coupling, by second variation with a local stand-in for r²SCAN's exchange–correlation kernel in the spins' response", "program": "dft", "known_error": "On 20 ferromagnetic metals in our tests, given their measured structures and orders, it had the measured easy direction for 15 and the anisotropy constant within a factor of two for 10, but another order can reverse its sign."}, "notes": ["These values belong to the calculated collinear order, which may well not be the real one, and another order would have others.", "The finest k-mesh has 343 points, with 89 empty bands and a smearing of 0.1 eV.", "By its cubic symmetry the crystal has no anisotropy of second order.", "The remaining notes are on the crystal's structure and ground state.", "Nearly all the compounds of Ra from which the hull is built are copies of like elements' compounds, so a missing competing phase is likelier than usual.", "Without a U, r²SCAN can turn an insulating oxide or halide with moments into a metal.", "The magnetic orders were compared without spin–orbit coupling, which is strong on Ir, and can change which is lowest.", "r²SCAN can give a metal moments that are too large, or that the real one lacks, and can choose the wrong order."], "caution": "The crystal's structure or ground state is in some doubt; see the notes after the results.", "values": {"anisotropy_constant_MJ_per_m3": null}, "structure": {"cell": {"a": 8.374}, "sites": [["Ra", "8c", 0.25, 0.25, 0.25], ["Lu", "4a", 0, 0, 0], ["Ir", "4b", 0.5, 0.5, 0.5], ["O", "24e", 0.2629, 0, 0]], "relaxed_in": "r²SCAN", "starting_structure": "a guess, made by putting other elements into another crystal's structure, with its cell estimated from like compounds, by learned potentials and a fit to DFT's volumes"}, "ground_state": {"method": "r²SCAN", "program": "dft", "energy_above_hull_meV_per_atom": 0, "magnetic_order": "ferromagnetic"}, "notes_on_the_results": {"notes": ["None of the figures below is given as a value, since it is an oxide or a halide that comes out as a metal, which is often false and then spoils the anisotropy.", "Spin–orbit coupling is added to the collinear state by second variation. In r²SCAN the spin moments within atomic spheres are Ir 0.83, O 0.13 μB. The net spin moment gives μ₀M = 0.16 T.", "Orbital moments within atomic spheres, in second variation, with the spins along a, and positive where parallel to the atom's spin: Ir 0.195; O 0.017 μB.", "The remaining notes are on the crystal's structure and ground state.", "The Ir ions lie on a symmetry axis and, by a rough count from the net moment, may have their d level partly filled. Uniform strains that split it led to no clearly lower state, but no run started from a Jahn–Teller distortion that alternates from ion to ion. So r²SCAN could have missed a gap that needs such a distortion, or an order of the orbitals or charges.", "By the formula's charges, its Ir has four 5d electrons, and in an octahedron spin–orbit coupling usually leaves such an ion with no moment (J = 0). So the real crystal may well have no moments on Ir, and no order of them. In our tests K₂OsBr₆ and Ba₂YIrO₆ kept their moments even with the coupling, though both are really non-magnetic (Warzanowski et al., doi:10.1103/PhysRevB.108.125120, 2023; and Hammerath et al., arXiv:1707.06027, 2017)."]}, "run_times": {"this_property": ["r²SCAN single point with force-theorem magnetic anisotropy (10 atoms, 7×7×7 k-mesh, spin-polarised): 31 s on 4 vCPUs (Intel Xeon)."]}}